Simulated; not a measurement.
{"formula": "Ca2In2O5", "space_group": "Ima2", "property": "large polarons", "method": {"name": "r²SCAN, by Fröhlich's model and Feynman's solution of it, from the band masses, the Born charges and the vibrations at Γ", "program": "dft", "known_error": "In our tests on six simple semiconductors and halides, the electrons' coupling lay within 20% of the value that follows from measurements in five (listed by Devreese, arXiv:cond-mat/0004497) and was half of it in CuCl (whose measured phonon we took from memory), and holes, edges of d or f bands and compounds of Pb, Bi or Po weren't tested."}, "notes": ["Spin–orbit coupling is left out. Where an edge is made of the levels of In, other than s levels, it can change that carrier's mass severalfold, and the other values change with the mass.", "Masses are in electron masses, at the polar phonons' energy from each band edge, and α is the Fröhlich coupling. The model leaves out short-range forces, which can trap a carrier whatever its α.", "The remaining notes are on the crystal's structure and ground state.", "The gap of an oxide of Zn, Cd, In or tetravalent Sn in r²SCAN is often half the real one."], "caution": "Some of these results are doubtful; see the notes after them.", "structure": {"cell": {"a": 15.039, "b": 5.889, "c": 5.76}, "sites": [["Ca", "8c", 0.1103, 0.0164, 0], ["In", "4a", 0, 0, 0.4731], ["In", "4b", 0.25, 0.547, 0.0196], ["O", "4b", 0.25, 0.619, 0.38], ["O", "8c", 0.0335, 0.7393, 0.2292], ["O", "8c", 0.1395, 0.1137, 0.4018]], "relaxed_in": "r²SCAN", "starting_structure": "a guess, made by putting other elements into another crystal's structure, and relaxing or resizing it with learned potentials"}, "values": {"electron_frohlich_coupling": 1.66, "electron_polaron_binding_meV": 101, "electron_polaron_mass_m_e": 0.5, "hole_frohlich_coupling": 3.38, "hole_polaron_binding_meV": 209, "hole_polaron_mass_m_e": null, "mean_longitudinal_polar_phonon_meV": 59}, "ground_state": {"method": "r²SCAN", "program": "dft", "energy_above_hull_meV_per_atom": 101, "magnetic_order": "none"}, "notes_on_the_results": {"notes": ["ε∞ is 3.91 and ε₀ is 13.2, and 1/ε∞ − 1/ε₀, as a mean over directions, is 0.180. The longitudinal polar modes that screen most lie between 42 and 82 meV.", "Electrons, at Γ: the conductivity mass is 0.37, and α uses ⟨√m⟩² = 0.36. Summed over the polar modes, α is 1.66, and with a mean phonon of 59 meV the length √(ħ/2mω) is 13.3 Å. The polaron is bound by 101 meV, and its mass is 0.50.", "Holes, at Γ: the conductivity mass is 0.90, and α uses ⟨√m⟩² = 1.5. Summed over the polar modes, α is 3.38, and with a mean phonon of 59 meV the length √(ħ/2mω) is 6.6 Å. The polaron is bound by 209 meV, and its mass is 3.4. With the band's anisotropy, the coupling adds to the polaron's mass, to first order, as α = 5.19 would in a round band. By direction and band, the masses run from about 0.42 to 430 or more, so one mass stands for them only roughly. The conductivity mass and the polaron's mass are unsure, since they depend on how the band is interpolated and averaged between the calculated directions. So the polaron's mass counts as no value.", "Each band within 0.12 eV of an edge is calculated out to 0.4 Å⁻¹ from it, and interpolated smoothly between the calculated directions. The conductivity mass is from the carriers' mean squared speed in those bands, by Boltzmann's weights. Their kT is set to two fifths of the phonons' energy, so that a parabolic band's current would be carried at that energy.", "For the coupling and the range of masses, a band is taken as a parabola in each direction, which understates α and the polaron's mass where it flattens further out. Where it doesn't reach the phonons' energy, the parabola is fitted where it comes nearest to that, and is rough. In the coupling, a split-off band counts by its Boltzmann factor at 300 K, or is left out if it's over 0.04 eV away and flat in some direction. A polaron's mass is the conductivity mass times the factor that Feynman's whole solution gives for the ellipsoid that best fits its band.", "In this method a strain lowers the structure's energy, so it is mechanically unstable, and these values are for it undistorted.", "The remaining notes are on the crystal's structure and ground state.", "Another structure of this formula, one from the Materials Project in space group Pnma, lies 31 meV per atom below the crystal."]}, "run_times": {"this_property": ["r²SCAN DFPT Γ-point phonons, permittivity and Born charges with their ground state (18 atoms, 64 k-points, further k-points of its own for the field's response): 2.5 min on 16 vCPUs (Intel Xeon).", "r²SCAN single point with band energies (18 atoms, 32 k-points, bands at 56 k-points): 16 s on 16 vCPUs (Intel Xeon).", "r²SCAN single point with band energies (18 atoms, 32 k-points, bands at 169 k-points): 5.2 min on 4 vCPUs (Intel Xeon).", "Together these used 65 vCPU-minutes."]}}